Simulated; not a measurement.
{"material": "amorphous DyInO₃ on Si", "family": "amorphous insulators on silicon, germanium and other cubic channels", "design": {"channel": "Si", "host": "In", "guest": "Dy", "share": 0.5, "nitrogen": 0}, "what": "one periodic stack of amorphous DyInO₃ and Si(001), with two interfaces", "formula": "Dy23In23O85Si88", "method": "A stack is periodic, with two abrupt interfaces on Si(001), and has no native oxide, interlayer, hydrogen or fixed charge. The insulator has just enough extra anions to take the electrons of the faces' cut bonds. The insulator was melted and quenched between the faces by the learned potential PET-MAD, with every mass set to 25 u, under restraints that keep the channel whole, its back bonds free of anions, the anions apart and the film unpolarised. Then r²SCAN relaxed it for up to about eight steps at one k-point, with the channel's inner planes held, and lined up the two sides by the potentials at their atoms. The insulator's edges are medians over 6 cells of the glass alone, which PET-MAD quenched and r²SCAN relaxed. They are from PBE0 with 1/ε∞ of exact exchange, in one snapshot of PET-MAD's zero-point and 300 K vibrations. The channel's edges are HSE06's at r²SCAN's lattice, with the valence edge raised as spin–orbit coupling raises r²SCAN's. The code is our DFT code, but for the channel's lattice and spin–orbit shift and the glass's ε∞, which are VASP's.", "check_against_measurements": {"summary": "This method failed its check, against internal photoemission from one group on 12 channels and photoemission from seven groups on silicon. Between channels, a change in the insulator's conduction edge over the channel's valence edge was 0.68 eV off (root mean square), where 0.5 was allowed and predicting no change gives 0.70. A change of insulator was 0.69 eV off for electrons, against 0.64, and 0.87 for holes, against 0.92. Without silica, both were about twice as far off as predicting no change. Against internal photoemission, the conduction edges of insulators other than silica lay 0.5 eV too low on silicon, on average, and 0.5 eV too high on germanium. Barriers for holes were 0.7 eV too high on average, and Al₂O₃'s and HfO₂'s on silicon 0.9 to 2.3 eV too high. Nine of the alloy channels weren't compared, SiGe among them. The channel's gap, which the barrier for electrons subtracts, is unchecked, as are the density, the permittivity and the bonds.", "properties": {}}, "known_limit": "Where our DFT code holds a lanthanide's 4f shell in the core, it uses pslibrary's PAW files with an added f projector. That projector was set by agreement with VASP, so a repeat in VASP isn't wholly independent.", "caveats": ["The potential feels no long-range field, and it sets where the ions near the interface end up, and so the interface's dipole. Melting eight pairs again in r²SCAN moved their mean barriers by up to 0.7 eV, and the standard errors leave that out.", "A stack has a gap if r²SCAN gives it over 0.3 eV at its one k-point. The others are averaged in, and the mean is unsound if they are the majority.", "The learned potential treated Dy as Y. DFT has Dy with its 4f shell in the core, so the edges leave out any 4f levels.", "By our own rule, a cell is partly crystallised if its cations' strongest Bragg peak is over half a perfect crystal's. Glassy ones have 0.15 to 0.4 of it, and some lie between.", "The hybrid's gaps of these glasses can miss those of real films by about 2 eV either way. Silica's is 9.9 eV against a measured 8.9 (Afanas'ev and Stesmans, 2000)."], "against_photoemission": "This very pair wasn't compared. This design may miss by another amount.", "this_stack": {"electron_barrier_ev": 0.0, "hole_barrier_ev": 2.717, "r2scan_gap_at_one_k_point_ev": 0.402}, "mean_of_all_stacks": {"electron_barrier_ev": -0.153, "hole_barrier_ev": 2.871, "percent_with_a_gap": 60.0}, "partly_crystallised": false, "strongest_bragg_peak_of_the_cations": 0.274, "mean_atom_of_the_channel_faces": {"bonds_to_insulator_anions": 2.125, "bonds_to_insulator_cations": 0.0, "bonds_along_the_face": 0.0, "share_with_under_four_bonds": 0.0}, "largest_force_left_ev_angstrom": 0.255, "quench_ps": 13.8, "structure_from_learned_potential": {"lattice_angstrom": [[10.88, 0.0, 0.0], [0.0, 10.88, 0.0], [0.0, 0.0, 32.04]], "sites_fractional": [["Si", 0.0201, 0.0288, 0.4206], ["Si", 0.2427, 0.2259, 0.4257], ["Si", 0.0178, 0.513, 0.4271], ["Si", 0.2138, 0.7472, 0.427], ["Si", 0.5149, 0.0253, 0.4202], ["Si", 0.7203, 0.2345, 0.425], ["Si", 0.5344, 0.5296, 0.4279], ["Si", 0.7397, 0.7492, 0.4438], ["Si", 0.1303, 0.3737, 0.3852], ["Si", 0.376, 0.1293, 0.3781], ["Si", 0.1198, 0.8803, 0.3793], ["Si", 0.3782, 0.6382, 0.3894], ["Si", 0.627, 0.3841, 0.3821], ["Si", 0.869, 0.1322, 0.3824], ["Si", 0.6365, 0.8746, 0.3852], ["Si", 0.8684, 0.6288, 0.3868], ["Si", 0.0009, 0.2549, 0.3406], ["Si", 0.2516, 0.0, 0.3381], ["Si", 0.9937, 0.7468, 0.3405], ["Si", 0.2562, 0.5043, 0.3432], ["Si", 0.5021, 0.2575, 0.3389], ["Si", 0.7526, 0.9989, 0.3399], ["Si", 0.5024, 0.7553, 0.3423], ["Si", 0.7556, 0.5042, 0.3402], ["Si", 0.125, 0.125, 0.2971], ["Si", 0.375, 0.375, 0.2971], ["Si", 0.125, 0.625, 0.2971], ["Si", 0.375, 0.875, 0.2971], ["Si", 0.625, 0.125, 0.2971], ["Si", 0.875, 0.375, 0.2971], ["Si", 0.625, 0.625, 0.2971], ["Si", 0.875, 0.875, 0.2971], ["Si", 0.0, 0.0, 0.2547], ["Si", 0.25, 0.25, 0.2547], ["Si", 0.0, 0.5, 0.2547], ["Si", 0.25, 0.75, 0.2547], ["Si", 0.5, 0.0, 0.2547], ["Si", 0.75, 0.25, 0.2547], ["Si", 0.5, 0.5, 0.2547], ["Si", 0.75, 0.75, 0.2547], ["Si", 0.125, 0.375, 0.2122], ["Si", 0.375, 0.125, 0.2122], ["Si", 0.125, 0.875, 0.2122], ["Si", 0.375, 0.625, 0.2122], ["Si", 0.625, 0.375, 0.2122], ["Si", 0.875, 0.125, 0.2122], ["Si", 0.625, 0.875, 0.2122], ["Si", 0.875, 0.625, 0.2122], ["Si", 0.0, 0.25, 0.1698], ["Si", 0.25, 0.0, 0.1698], ["Si", 0.0, 0.75, 0.1698], ["Si", 0.25, 0.5, 0.1698], ["Si", 0.5, 0.25, 0.1698], ["Si", 0.75, 0.0, 0.1698], ["Si", 0.5, 0.75, 0.1698], ["Si", 0.75, 0.5, 0.1698], ["Si", 0.125, 0.125, 0.1273], ["Si", 0.375, 0.375, 0.1273], ["Si", 0.125, 0.625, 0.1273], ["Si", 0.375, 0.875, 0.1273], ["Si", 0.625, 0.125, 0.1273], ["Si", 0.875, 0.375, 0.1273], ["Si", 0.625, 0.625, 0.1273], ["Si", 0.875, 0.875, 0.1273], ["Si", 0.006, 0.9924, 0.0823], ["Si", 0.2468, 0.2545, 0.0858], ["Si", 0.0004, 0.5004, 0.0825], ["Si", 0.2522, 0.7472, 0.0824], ["Si", 0.4996, 0.0001, 0.0849], ["Si", 0.7521, 0.2484, 0.0831], ["Si", 0.5036, 0.4926, 0.0848], ["Si", 0.7484, 0.751, 0.0845], ["Si", 0.1303, 0.3773, 0.0393], ["Si", 0.3699, 0.1265, 0.0455], ["Si", 0.1345, 0.867, 0.0346], ["Si", 0.3802, 0.615, 0.0418], ["Si", 0.6172, 0.3623, 0.0394], ["Si", 0.8879, 0.1289, 0.0412], ["Si", 0.628, 0.8826, 0.0409], ["Si", 0.8618, 0.6163, 0.0412], ["Si", 0.037, 0.2276, 0.9968], ["Si", 0.2438, 0.0223, 0.9994], ["Si", 0.9277, 0.7455, 0.9881], ["Si", 0.2778, 0.4757, 0.996], ["Si", 0.4684, 0.2552, 0.9982], ["Si", 0.776, 0.9969, 0.9992], ["Si", 0.5287, 0.7221, 0.0043], ["Si", 0.7248, 0.5018, 0.9987], ["O", 0.1172, 0.6296, 0.4373], ["O", 0.7261, 0.5655, 0.8581], ["In", 0.6948, 0.0971, 0.5769], ["Dy", 0.7818, 0.5546, 0.6905], ["O", 0.6344, 0.2839, 0.8861], ["O", 0.0096, 0.8759, 0.5401], ["O", 0.4765, 0.7637, 0.8033], ["O", 0.231, 0.4284, 0.6291], ["In", 0.6931, 0.6452, 0.9162], ["O", 0.5746, 0.1888, 0.622], ["O", 0.0748, 0.7777, 0.9952], ["O", 0.6713, 0.1228, 0.7173], ["Dy", 0.1255, 0.3779, 0.9035], ["O", 0.73, 0.064, 0.9559], ["In", 0.1101, 0.5688, 0.612], ["O", 0.8343, 0.1278, 0.6217], ["O", 0.9779, 0.3974, 0.5656], ["O", 0.0279, 0.9269, 0.9047], ["In", 0.7986, 0.0443, 0.7595], ["O", 0.9252, 0.3362, 0.8731], ["O", 0.1396, 0.0638, 0.8333], ["O", 0.3743, 0.3652, 0.9816], ["O", 0.1986, 0.8076, 0.4743], ["O", 0.9176, 0.7547, 0.848], ["O", 0.9662, 0.5245, 0.7849], ["In", 0.9599, 0.7465, 0.7842], ["O", 0.8729, 0.7254, 0.7261], ["Dy", 0.4739, 0.2693, 0.5063], ["O", 0.3165, 0.985, 0.9571], ["O", 0.9565, 0.947, 0.7723], ["O", 0.851, 0.3654, 0.7026], ["Dy", 0.2581, 0.3023, 0.6895], ["O", 0.7612, 0.4489, 0.9528], ["O", 0.6341, 0.6244, 0.9832], ["O", 0.4957, 0.4603, 0.471], ["O", 0.8272, 0.1018, 0.8676], ["O", 0.1541, 0.433, 0.7257], ["O", 0.5066, 0.5955, 0.8947], ["In", 0.8353, 0.9159, 0.5109], ["Dy", 0.2163, 0.9885, 0.8955], ["O", 0.1218, 0.3144, 0.8086], ["Dy", 0.6192, 0.7538, 0.6036], ["O", 0.6794, 0.8607, 0.4746], ["O", 0.7021, 0.9051, 0.5621], ["Dy", 0.4702, 0.0689, 0.7232], ["O", 0.281, 0.2579, 0.8813], ["In", 0.3317, 0.7592, 0.5757], ["O", 0.3831, 0.2637, 0.7452], ["In", 0.5914, 0.5674, 0.5186], ["O", 0.1999, 0.6937, 0.6519], ["Dy", 0.6388, 0.7789, 0.7291], ["In", 0.9023, 0.5162, 0.8455], ["O", 0.6035, 0.1421, 0.4397], ["In", 0.175, 0.5225, 0.7851], ["O", 0.4846, 0.1681, 0.8236], ["Dy", 0.0566, 0.7254, 0.8987], ["O", 0.9966, 0.2848, 0.9514], ["O", 0.3069, 0.2627, 0.4689], ["In", 0.488, 0.955, 0.8211], ["Dy", 0.5035, 0.3882, 0.6096], ["O", 0.7788, 0.2887, 0.467], ["O", 0.6397, 0.6291, 0.4515], ["In", 0.3527, 0.5853, 0.6666], ["O", 0.3669, 0.2579, 0.5711], ["Dy", 0.9917, 0.3348, 0.748], ["In", 0.8441, 0.9192, 0.8861], ["In", 0.8296, 0.4929, 0.5917], ["O", 0.4343, 0.9723, 0.4582], ["Dy", 0.796, 0.2563, 0.9246], ["O", 0.4635, 0.8907, 0.6014], ["O", 0.0813, 0.5422, 0.871], ["In", 0.4138, 0.0787, 0.5993], ["Dy", 0.6721, 0.2515, 0.8214], ["O", 0.0312, 0.9232, 0.6424], ["Dy", 0.3278, 0.7892, 0.7526], ["O", 0.8449, 0.107, 0.5351], ["O", 0.4488, 0.6143, 0.6116], ["O", 0.9765, 0.9821, 0.4664], ["O", 0.1168, 0.1623, 0.7225], ["O", 0.3502, 0.47, 0.8072], ["Dy", 0.5374, 0.963, 0.9426], ["O", 0.4665, 0.7775, 0.9615], ["O", 0.1379, 0.1215, 0.9825], ["In", 0.3566, 0.6654, 0.9228], ["O", 0.1346, 0.1208, 0.4381], ["O", 0.3682, 0.6034, 0.73], ["Dy", 0.9363, 0.2776, 0.5072], ["O", 0.8593, 0.2115, 0.7867], ["O", 0.9932, 0.4698, 0.4754], ["O", 0.2461, 0.7887, 0.8935], ["O", 0.9019, 0.6856, 0.9419], ["O", 0.5933, 0.4067, 0.7952], ["O", 0.342, 0.9935, 0.7759], ["In", 0.1518, 0.9845, 0.5059], ["Dy", 0.0467, 0.6909, 0.5044], ["In", 0.1627, 0.0354, 0.6718], ["O", 0.3466, 0.1061, 0.666], ["O", 0.8601, 0.879, 0.9862], ["O", 0.4399, 0.0021, 0.8836], ["O", 0.5372, 0.1016, 0.539], ["Dy", 0.9867, 0.0423, 0.5888], ["O", 0.7009, 0.4296, 0.635], ["Dy", 0.1722, 0.2929, 0.5784], ["O", 0.4861, 0.7191, 0.5347], ["In", 0.3153, 0.2712, 0.8092], ["O", 0.6911, 0.7295, 0.6646], ["O", 0.232, 0.5294, 0.9489], ["In", 0.1418, 0.0209, 0.7694], ["In", 0.461, 0.208, 0.892], ["O", 0.1696, 0.8951, 0.7176], ["O", 0.9379, 0.5975, 0.6379], ["O", 0.0908, 0.1565, 0.5339], ["O", 0.1491, 0.7127, 0.7785], ["Dy", 0.0333, 0.7707, 0.6825], ["O", 0.6296, 0.5812, 0.7349], ["O", 0.299, 0.9457, 0.5462], ["In", 0.4834, 0.4451, 0.7425], ["O", 0.7324, 0.624, 0.5598], ["O", 0.5024, 0.175, 0.9562], ["Dy", 0.534, 0.578, 0.8275], ["O", 0.441, 0.4072, 0.6775], ["In", 0.9859, 0.1787, 0.8377], ["Dy", 0.7393, 0.2384, 0.6656], ["O", 0.6459, 0.9518, 0.7818], ["O", 0.8658, 0.7361, 0.4737], ["O", 0.6806, 0.8404, 0.9069], ["O", 0.176, 0.6502, 0.5577], ["O", 0.4745, 0.8723, 0.7126], ["O", 0.5795, 0.3969, 0.5472], ["Dy", 0.5133, 0.9118, 0.5161], ["O", 0.125, 0.1641, 0.6239]]}, "structure_after_r2scan": {"lattice_angstrom": [[10.88, 0.0, 0.0], [0.0, 10.88, 0.0], [0.0, 0.0, 32.04]], "sites_fractional": [["Si", 0.0131, 0.0261, 0.4214], ["Si", 0.236, 0.2226, 0.4271], ["Si", 0.0135, 0.5093, 0.4269], ["Si", 0.2075, 0.7458, 0.4271], ["Si", 0.5088, 0.0256, 0.4223], ["Si", 0.7131, 0.236, 0.4252], ["Si", 0.5282, 0.5253, 0.4287], ["Si", 0.731, 0.7448, 0.4432], ["Si", 0.1283, 0.3715, 0.3859], ["Si", 0.371, 0.1274, 0.3794], ["Si", 0.1142, 0.8789, 0.3794], ["Si", 0.3744, 0.6369, 0.3901], ["Si", 0.6222, 0.3841, 0.3817], ["Si", 0.8639, 0.1319, 0.3831], ["Si", 0.6322, 0.8755, 0.3877], ["Si", 0.863, 0.6251, 0.3883], ["Si", 0.9991, 0.253, 0.341], ["Si", 0.2489, 0.9982, 0.3384], ["Si", 0.9899, 0.7428, 0.3407], ["Si", 0.254, 0.5026, 0.3432], ["Si", 0.4985, 0.2543, 0.3392], ["Si", 0.7491, 0.9965, 0.3406], ["Si", 0.5016, 0.7548, 0.3429], ["Si", 0.754, 0.5026, 0.34], ["Si", 0.125, 0.125, 0.2971], ["Si", 0.375, 0.375, 0.2971], ["Si", 0.125, 0.625, 0.2971], ["Si", 0.375, 0.875, 0.2971], ["Si", 0.625, 0.125, 0.2971], ["Si", 0.875, 0.375, 0.2971], ["Si", 0.625, 0.625, 0.2971], ["Si", 0.875, 0.875, 0.2971], ["Si", 0.0, 0.0, 0.2547], ["Si", 0.25, 0.25, 0.2547], ["Si", 0.0, 0.5, 0.2547], ["Si", 0.25, 0.75, 0.2547], ["Si", 0.5, 0.0, 0.2547], ["Si", 0.75, 0.25, 0.2547], ["Si", 0.5, 0.5, 0.2547], ["Si", 0.75, 0.75, 0.2547], ["Si", 0.125, 0.375, 0.2122], ["Si", 0.375, 0.125, 0.2122], ["Si", 0.125, 0.875, 0.2122], ["Si", 0.375, 0.625, 0.2122], ["Si", 0.625, 0.375, 0.2122], ["Si", 0.875, 0.125, 0.2122], ["Si", 0.625, 0.875, 0.2122], ["Si", 0.875, 0.625, 0.2122], ["Si", 0.0, 0.25, 0.1698], ["Si", 0.25, 0.0, 0.1698], ["Si", 0.0, 0.75, 0.1698], ["Si", 0.25, 0.5, 0.1698], ["Si", 0.5, 0.25, 0.1698], ["Si", 0.75, 0.0, 0.1698], ["Si", 0.5, 0.75, 0.1698], ["Si", 0.75, 0.5, 0.1698], ["Si", 0.125, 0.125, 0.1273], ["Si", 0.375, 0.375, 0.1273], ["Si", 0.125, 0.625, 0.1273], ["Si", 0.375, 0.875, 0.1273], ["Si", 0.625, 0.125, 0.1273], ["Si", 0.875, 0.375, 0.1273], ["Si", 0.625, 0.625, 0.1273], ["Si", 0.875, 0.875, 0.1273], ["Si", 0.0072, 0.9913, 0.0831], ["Si", 0.2494, 0.2534, 0.085], ["Si", 0.0006, 0.5, 0.0822], ["Si", 0.2541, 0.7468, 0.0836], ["Si", 0.5007, 0.9998, 0.0842], ["Si", 0.7524, 0.2475, 0.0829], ["Si", 0.5048, 0.4908, 0.084], ["Si", 0.7498, 0.7478, 0.0843], ["Si", 0.1296, 0.3763, 0.0387], ["Si", 0.3757, 0.1289, 0.0438], ["Si", 0.1414, 0.8716, 0.0372], ["Si", 0.3781, 0.6147, 0.0419], ["Si", 0.6209, 0.3609, 0.0376], ["Si", 0.8853, 0.1236, 0.042], ["Si", 0.628, 0.878, 0.0408], ["Si", 0.8635, 0.6156, 0.04], ["Si", 0.0309, 0.2237, 0.9981], ["Si", 0.2455, 0.0249, 0.9991], ["Si", 0.9403, 0.7456, 0.9885], ["Si", 0.2786, 0.4764, 0.9949], ["Si", 0.4732, 0.2559, 0.9948], ["Si", 0.7769, 0.9883, 0.9993], ["Si", 0.5243, 0.7211, 0.0033], ["Si", 0.7241, 0.5039, 0.9963], ["O", 0.1116, 0.6277, 0.4377], ["O", 0.7322, 0.5455, 0.8536], ["In", 0.6789, 0.0836, 0.5806], ["Dy", 0.7747, 0.5585, 0.7031], ["O", 0.6428, 0.2423, 0.8704], ["O", 0.9966, 0.8723, 0.541], ["O", 0.4831, 0.7592, 0.7958], ["O", 0.2076, 0.417, 0.6269], ["In", 0.6889, 0.6223, 0.9115], ["O", 0.5538, 0.1689, 0.6249], ["O", 0.0834, 0.779, 0.0002], ["O", 0.5971, 0.1825, 0.7251], ["Dy", 0.1189, 0.3552, 0.9058], ["O", 0.7229, 0.0534, 0.9572], ["In", 0.0872, 0.5511, 0.6058], ["O", 0.8153, 0.1214, 0.6253], ["O", 0.9638, 0.3993, 0.568], ["O", 0.0461, 0.9039, 0.9033], ["In", 0.8307, 0.0139, 0.7439], ["O", 0.9312, 0.3126, 0.8745], ["O", 0.1513, 0.0674, 0.8308], ["O", 0.3773, 0.3677, 0.9811], ["O", 0.1921, 0.8069, 0.4746], ["O", 0.9257, 0.7288, 0.8501], ["O", 0.9561, 0.5077, 0.7833], ["In", 0.9673, 0.7283, 0.7859], ["O", 0.8984, 0.7086, 0.7259], ["Dy", 0.4712, 0.251, 0.5046], ["O", 0.3178, 0.9858, 0.9567], ["O", 0.9616, 0.9275, 0.7859], ["O", 0.8299, 0.3605, 0.7058], ["Dy", 0.2199, 0.2793, 0.683], ["O", 0.7513, 0.458, 0.9483], ["O", 0.6278, 0.6219, 0.9839], ["O", 0.4894, 0.4496, 0.4708], ["O", 0.8511, 0.0728, 0.8774], ["O", 0.137, 0.4165, 0.7228], ["O", 0.5127, 0.5837, 0.8862], ["In", 0.8228, 0.9116, 0.5118], ["Dy", 0.2252, 0.9795, 0.8936], ["O", 0.0933, 0.3002, 0.807], ["Dy", 0.6051, 0.7387, 0.6087], ["O", 0.6673, 0.8535, 0.477], ["O", 0.6918, 0.8916, 0.5658], ["Dy", 0.4377, 0.0625, 0.7198], ["O", 0.2716, 0.2351, 0.8845], ["In", 0.3167, 0.7406, 0.5792], ["O", 0.324, 0.2253, 0.7428], ["In", 0.574, 0.5548, 0.5207], ["O", 0.1946, 0.6794, 0.6434], ["Dy", 0.6283, 0.7997, 0.7349], ["In", 0.9068, 0.4875, 0.8449], ["O", 0.5956, 0.1454, 0.4415], ["In", 0.1601, 0.497, 0.7851], ["O", 0.4511, 0.1549, 0.8187], ["Dy", 0.0763, 0.7024, 0.8961], ["O", 0.9819, 0.2782, 0.9538], ["O", 0.2968, 0.2572, 0.4714], ["In", 0.4764, 0.9462, 0.8178], ["Dy", 0.4906, 0.3667, 0.61], ["O", 0.7688, 0.2903, 0.4679], ["O", 0.6294, 0.6248, 0.4524], ["In", 0.332, 0.5574, 0.6651], ["O", 0.355, 0.245, 0.5708], ["Dy", 0.9751, 0.3142, 0.7473], ["In", 0.8594, 0.8873, 0.8896], ["In", 0.8082, 0.4807, 0.5977], ["O", 0.4303, 0.9781, 0.4618], ["Dy", 0.7864, 0.2309, 0.9168], ["O", 0.4491, 0.8706, 0.6031], ["O", 0.087, 0.5159, 0.8689], ["In", 0.3942, 0.0589, 0.5975], ["Dy", 0.6421, 0.2045, 0.7951], ["O", 0.0141, 0.9121, 0.6382], ["Dy", 0.3225, 0.767, 0.7497], ["O", 0.8255, 0.1049, 0.5367], ["O", 0.4415, 0.592, 0.6133], ["O", 0.967, 0.978, 0.467], ["O", 0.0849, 0.1365, 0.7211], ["O", 0.33, 0.4278, 0.8026], ["Dy", 0.5399, 0.9555, 0.9395], ["O", 0.464, 0.7721, 0.9595], ["O", 0.1369, 0.1226, 0.9836], ["In", 0.3703, 0.6538, 0.917], ["O", 0.1276, 0.1171, 0.4391], ["O", 0.3731, 0.5813, 0.7275], ["Dy", 0.9209, 0.2797, 0.5087], ["O", 0.851, 0.1817, 0.7847], ["O", 0.9871, 0.465, 0.4753], ["O", 0.2611, 0.7801, 0.8897], ["O", 0.9298, 0.6821, 0.943], ["O", 0.5774, 0.3883, 0.7829], ["O", 0.3248, 0.9665, 0.774], ["In", 0.1391, 0.9795, 0.5074], ["Dy", 0.0378, 0.6894, 0.5028], ["In", 0.14, 0.0164, 0.6702], ["O", 0.3193, 0.0848, 0.6621], ["O", 0.87, 0.8784, 0.9845], ["O", 0.4466, 0.9914, 0.8817], ["O", 0.5236, 0.0851, 0.5416], ["Dy", 0.9665, 0.044, 0.5892], ["O", 0.6787, 0.4085, 0.6375], ["Dy", 0.1639, 0.2821, 0.5756], ["O", 0.4646, 0.7043, 0.5357], ["In", 0.2743, 0.2326, 0.8104], ["O", 0.6768, 0.7121, 0.6711], ["O", 0.2358, 0.5305, 0.9479], ["In", 0.1336, 0.996, 0.7681], ["In", 0.4633, 0.2048, 0.8848], ["O", 0.1554, 0.8695, 0.7151], ["O", 0.9254, 0.5884, 0.6385], ["O", 0.0709, 0.152, 0.5343], ["O", 0.1563, 0.689, 0.7839], ["Dy", 0.0241, 0.7517, 0.6751], ["O", 0.664, 0.6152, 0.7556], ["O", 0.2818, 0.9421, 0.5503], ["In", 0.4284, 0.3935, 0.7436], ["O", 0.7085, 0.6079, 0.5651], ["O", 0.5093, 0.1823, 0.9517], ["Dy", 0.5655, 0.567, 0.8137], ["O", 0.4055, 0.3753, 0.6766], ["In", 0.9731, 0.1525, 0.8352], ["Dy", 0.7132, 0.2308, 0.6717], ["O", 0.6296, 0.9835, 0.7793], ["O", 0.8557, 0.7323, 0.4747], ["O", 0.69, 0.8186, 0.9096], ["O", 0.1629, 0.6383, 0.5549], ["O", 0.4607, 0.8629, 0.7101], ["O", 0.568, 0.3796, 0.5474], ["Dy", 0.5047, 0.8954, 0.5176], ["O", 0.1068, 0.1647, 0.625]]}, "definitions": "The barrier for holes is the channel's valence edge less the insulator's, and that for electrons is the insulator's conduction edge less the channel's. By our own rule, the glass's valence edge passes over one filled level for every 20 anions, which in oxides usually puts it 0.2 to 0.7 eV under the highest, and with nitrogen can put it further. Its conduction edge passes over up to as many empty levels that are spread over fewer than ten atoms.", "run_times": ["r²SCAN and HSE06 on the channel's crystal in our DFT code (8 atoms): 26 s on 16 vCPUs (Intel Xeon).", "melt, quench and vibrations of the glass with PET-MAD, 6 runs (105 atoms): 1,313 to 1,738 s each on 4 vCPUs (AMD EPYC, Intel Xeon).", "r²SCAN relaxation of the glass in our DFT code, 6 runs (105 atoms): 130 to 475 s each on 16 vCPUs (AMD EPYC, Intel Xeon).", "levels of the glass in our DFT code, once with HSE06 and twice with dielectric-dependent PBE0, 6 runs (105 atoms): 298 to 578 s each on 16 vCPUs (AMD EPYC, Intel Xeon).", "melt and quench of the insulator on the channel with PET-MAD, 10 runs (219 atoms): 497 to 1,605 s each on 16 vCPUs (AMD EPYC, Intel Xeon).", "r²SCAN relaxation of the stack in our DFT code, 10 runs (219 atoms): 129 to 416 s each on 16 vCPUs (AMD EPYC, Intel Xeon)."]}